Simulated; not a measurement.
{"material": "amorphous SiO₂/largely crystalline HfO₂ with an oxide layer of 50% Ag and 50% Y, at 10.9×10¹⁴ cations/cm²", "family": "thinner and thicker dipole layers between amorphous silica and largely crystalline hafnia", "design": {"dopant": "Ag", "codopant": "Y", "share": 50, "cations": 12}, "added_cations_1e14_per_cm2": {"Ag": 5.44, "Y": 5.44}, "method": "Learned potentials made this structure. NEP89 quenched the two films, and PET-MAD relaxed them, and then, with every mass set to 25 u, melted the middle of the stack at 5000 K, held it at 3200 K for 4.5 ps, cooled it to 1400 K in 9 ps and then to 100 K, and relaxed it. r²SCAN at 500 eV (PAW, Γ point, dipole correction) then relaxed it for up to 12 steps, towards 0.12 eV/Å. Atoms tagged 0 stayed where the potentials put them, and those tagged 2 moved as one body. The undoped stacks' and crystalline oxides' values were calculated beforehand in the DFT code, with the same PAW files. A threshold shift is the vacuum step of a blank, which is the same stack with a layer of HfO₂, less this stack's. The blank's layer has as many cations as this one. What HSE06 adds to the blank is taken from a blank with eight. No cell was tested for whether bonds still join the silica to the hafnia.", "check_against_measurements": "At this dose the method failed its check. With La, Al and Y, mean shifts from the blank were 0.37 V off, where predicting no shift gives 0.29, though the three came out in the measured order. From the stack with no layer, which wasn't the check's zero, they were 0.20 V off. The measured values were interpolated or scaled from other doses, and the other elements and quantities are unchecked at this one. No measured shift was compared for Ag. Measured with Y alone, in other stacks: −0.14 V for 0.1 nm of its oxide, and −0.22 V for 0.7 nm (Zheng et al., IEEE Transactions on Electron Devices, 2022).", "limits": "There is no silicon channel, gate metal or fixed charge, and the layer was put at the interface by hand. The potentials have no explicit long-range electrostatics. PET-MAD's energies favour large dipoles more than r²SCAN's do, so it probably exaggerates differences between layers. The slab's free faces can set its gap. The melt's height is fixed by an assumed volume for each oxide, which the added thickness mostly repeats.", "note": "This is one small glass. Its step scatters from glass to glass by 0.6 to 1.2 V, depending on the layer, so only the mean of many is a prediction. A state's shares are as the DFT code divides it among the atoms, and another division would give other shares.", "zero_of_the_shifts": "The blank only adds HfO₂ to HfO₂, which should shift nothing, yet its vacuum step lies 0.41 ± 0.05 V from that of the stack with no layer, for an unknown cause. So the zero of these shifts is unsure by about that much, and those from the blank were mostly more negative than the measured ones.", "threshold_shift_of_all_cells_V": {"mean": -1.019, "standard_error": 0.088, "cells": 117, "mean_from_the_stack_with_no_layer": -0.579}, "r2SCAN": {"vacuum_step_hafnia_less_silica_eV": -0.466, "slab_gap_eV": 2.731, "highest_filled_state_shares": {"O": 0.36, "Si": 0.02, "Hf": 0.0, "Y": 0.01, "Ag": 0.61}, "lowest_empty_state_shares": {"O": 0.49, "Si": 0.17, "Hf": 0.02, "Y": 0.04, "Ag": 0.28}, "threshold_shift_V": -0.791, "largest_force_left_eV_per_angstrom": 0.116, "dopants": {"Ag": {"effective_coordination_number": 2.36, "oxygen_bond_angstrom": 2.192, "share_of_its_oxygens_on_Si": 0.64, "share_of_its_oxygens_on_Hf": 0.43}, "Y": {"effective_coordination_number": 5.34, "oxygen_bond_angstrom": 2.254, "share_of_its_oxygens_on_Si": 0.32, "share_of_its_oxygens_on_Hf": 0.71}}, "Si_O_Si_bridges": 42, "oxygens_on_one_Si": 12, "O_O_bonds": 0}, "HSE06_on_that_structure": {"vacuum_step_hafnia_less_silica_eV": -0.541, "slab_gap_eV": 3.921}, "structure_from_the_learned_potentials": {"cell_angstrom": [10.5, 10.5, 30.0], "elements": "O Si Si O O Si Si O O Si O O Si O O O O O Si O O O O O O O O O Si O O Si O O O Si Si O O O Si O O O Si O O Si O O Si Si Si O Si O O O O Si O O Si Si Si O Si Si O O O O Hf Hf O Hf Hf O O O Hf Hf O O O O O O O O O O Hf O O O Hf Hf Hf O O O O O O Hf O Hf O O O O O O O O O Hf Hf Hf O O O Hf O O O Hf O O Hf Hf Hf O O Hf O O Hf O O Hf O Hf O Y O O Y Y Ag O O Ag Ag Y O Ag Y Y O Ag Ag O O O O O", "tags": "100010111110100100110000101010101110111100001000010111000110101000100110121112112212122212122221121221112221121211222221211111121211212222111122111111111111111111111111", "positions_angstrom": [[10.19, 0.227, 9.855], [2.773, 7.508, 6.196], [5.548, 6.995, 7.0], [3.584, 1.217, 7.942], [2.727, 1.15, 10.405], [3.217, 6.475, 8.707], [10.397, 5.149, 10.74], [2.56, 2.585, 12.774], [4.726, 10.07, 9.773], [3.57, 0.828, 16.008], [8.172, 2.387, 9.551], [2.497, 7.604, 7.796], [2.039, 1.548, 11.761], [8.548, 8.969, 6.038], [0.393, 4.509, 6.775], [0.745, 0.745, 12.162], [6.854, 7.806, 7.512], [10.115, 5.268, 9.138], [4.085, 1.011, 9.448], [6.901, 9.796, 14.998], [9.142, 8.653, 8.609], [6.147, 5.694, 6.239], [2.276, 0.732, 5.809], [8.913, 0.657, 7.576], [1.456, 4.733, 11.106], [10.33, 0.14, 5.431], [8.787, 1.46, 11.773], [8.212, 4.478, 7.482], [9.808, 0.314, 11.42], [4.796, 1.503, 5.659], [9.394, 4.016, 11.326], [2.027, 4.667, 6.729], [3.007, 6.659, 10.297], [9.473, 9.254, 11.945], [5.132, 2.132, 9.943], [0.05, 9.358, 9.029], [5.416, 3.72, 9.719], [3.497, 1.369, 17.547], [6.497, 8.262, 10.906], [1.236, 8.181, 12.841], [6.69, 4.342, 6.94], [7.545, 0.778, 5.315], [4.416, 7.71, 6.044], [2.776, 3.269, 6.319], [6.15, 9.814, 10.576], [5.593, 3.934, 8.082], [2.401, 5.958, 5.761], [9.656, 5.201, 7.591], [9.346, 6.672, 6.98], [7.265, 3.146, 12.587], [8.824, 0.057, 6.044], [3.013, 5.325, 11.269], [0.233, 8.066, 11.65], [0.795, 8.461, 10.145], [1.202, 10.078, 6.136], [2.55, 5.073, 8.217], [4.798, 6.534, 8.361], [10.053, 6.59, 11.435], [4.127, 4.399, 10.468], [6.364, 1.635, 6.072], [6.806, 4.152, 10.429], [6.475, 1.238, 7.654], [8.106, 2.956, 11.16], [3.366, 1.736, 6.426], [7.773, 1.135, 8.638], [0.888, 9.844, 7.727], [5.568, 8.934, 15.605], [8.456, 7.984, 7.304], [6.737, 3.186, 5.827], [3.429, 5.617, 12.799], [7.329, 10.447, 9.661], [1.851, 8.677, 5.543], [4.681, 3.889, 20.324], [4.603, 2.208, 24.259], [9.21, 8.428, 17.039], [8.048, 8.621, 20.534], [4.708, 8.551, 20.499], [2.852, 1.059, 24.683], [10.318, 3.466, 15.436], [7.866, 6.568, 13.62], [2.85, 10.125, 23.156], [6.355, 10.123, 23.154], [4.192, 4.671, 18.486], [4.602, 3.46, 22.677], [4.68, 9.961, 19.16], [6.355, 8.751, 24.624], [9.853, 8.75, 24.635], [8.114, 8.712, 22.672], [6.385, 4.69, 21.051], [2.85, 6.312, 24.684], [7.969, 9.901, 19.001], [4.603, 0.736, 22.868], [9.85, 4.87, 23.16], [8.102, 5.988, 22.864], [6.354, 1.058, 24.682], [1.108, 5.402, 18.628], [8.051, 3.583, 20.471], [4.602, 7.458, 24.256], [4.04, 5.888, 14.819], [1.094, 8.712, 22.672], [8.105, 3.462, 22.675], [6.42, 0.94, 17.474], [7.984, 1.611, 20.431], [8.881, 5.329, 17.394], [1.102, 0.739, 22.867], [2.849, 4.871, 23.162], [4.601, 5.985, 22.869], [2.886, 6.278, 18.037], [6.423, 7.52, 20.086], [6.354, 3.5, 24.63], [3.018, 7.522, 19.709], [8.105, 0.739, 22.864], [4.442, 1.884, 20.158], [2.828, 4.625, 15.692], [1.101, 3.461, 22.68], [2.848, 8.751, 24.624], [6.352, 6.31, 24.683], [8.105, 2.206, 24.258], [6.352, 4.872, 23.159], [6.271, 0.958, 19.454], [4.604, 8.71, 22.672], [1.237, 9.912, 18.978], [1.426, 1.919, 19.792], [10.155, 6.771, 17.966], [9.247, 1.088, 17.166], [9.877, 7.581, 19.82], [9.636, 4.72, 21.078], [8.104, 7.458, 24.255], [9.552, 3.137, 19.006], [9.848, 3.498, 24.634], [9.158, 3.224, 16.967], [1.12, 8.677, 20.492], [1.099, 7.459, 24.257], [2.836, 9.827, 21.043], [9.849, 6.306, 24.684], [9.853, 10.12, 23.158], [9.852, 1.055, 24.685], [1.1, 5.987, 22.868], [2.918, 0.686, 19.369], [1.342, 7.384, 17.124], [3.989, 6.926, 16.53], [7.855, 10.061, 16.932], [2.852, 3.501, 24.635], [1.102, 2.205, 24.262], [4.358, 2.036, 15.253], [9.911, 0.904, 19.319], [9.925, 9.838, 21.023], [6.419, 3.119, 19.042], [1.818, 2.96, 14.85], [7.156, 8.563, 13.004], [3.193, 8.392, 13.466], [6.281, 8.514, 16.987], [6.12, 10.378, 12.091], [5.688, 1.636, 13.422], [6.96, 6.537, 17.834], [5.42, 3.202, 16.889], [2.964, 4.678, 21.012], [6.841, 6.265, 10.479], [0.998, 3.978, 20.293], [7.563, 4.486, 14.178], [2.048, 0.803, 15.436], [8.734, 7.351, 15.313], [1.393, 9.285, 16.11], [6.386, 9.915, 21.068], [7.449, 3.244, 16.052], [5.213, 7.935, 14.326], [4.256, 9.876, 15.798], [5.61, 4.81, 15.119]]}, "structure_after_r2SCAN": {"cell_angstrom": [10.5, 10.5, 30.0], "elements": "O Si Si O O Si Si O O Si O O Si O O O O O Si O O O O O O O O O Si O O Si O O O Si Si O O O Si O O O Si O O Si O O Si Si Si O Si O O O O Si O O Si Si Si O Si Si O O O O Hf Hf O Hf Hf O O O Hf Hf O O O O O O O O O O Hf O O O Hf Hf Hf O O O O O O Hf O Hf O O O O O O O O O Hf Hf Hf O O O Hf O O O Hf O O Hf Hf Hf O O Hf O O Hf O O Hf O Hf O Y O O Y Y Ag O O Ag Ag Y O Ag Y Y O Ag Ag O O O O O", "tags": "100010111110100100110000101010101110111100001000010111000110101000100110121112112212122212122221121221112221121211222221211111121211212222111122111111111111111111111111", "positions_angstrom": [[10.238, 0.228, 9.849], [2.773, 7.508, 6.196], [5.548, 6.995, 7.0], [3.584, 1.217, 7.942], [2.822, 0.864, 10.4], [3.217, 6.475, 8.707], [10.418, 5.13, 10.73], [2.735, 2.559, 12.55], [4.81, 9.935, 9.508], [3.778, 0.687, 15.624], [8.241, 2.378, 9.517], [2.497, 7.604, 7.796], [2.169, 1.39, 11.724], [8.548, 8.969, 6.038], [0.393, 4.509, 6.775], [0.822, 0.706, 12.156], [6.854, 7.806, 7.512], [10.115, 5.268, 9.138], [4.138, 0.894, 9.396], [7.123, 9.639, 14.634], [9.142, 8.653, 8.609], [6.147, 5.694, 6.239], [2.276, 0.732, 5.809], [8.913, 0.657, 7.576], [1.464, 4.678, 11.063], [10.33, 0.14, 5.431], [8.86, 1.438, 11.744], [8.212, 4.478, 7.482], [9.892, 0.299, 11.418], [4.796, 1.503, 5.659], [9.374, 4.036, 11.336], [2.027, 4.667, 6.729], [3.027, 6.614, 10.304], [9.568, 9.225, 11.907], [5.147, 2.042, 9.922], [0.05, 9.358, 9.029], [5.408, 3.639, 9.696], [3.69, 1.176, 17.166], [6.662, 8.149, 10.606], [1.365, 8.181, 12.77], [6.69, 4.342, 6.94], [7.545, 0.778, 5.315], [4.416, 7.71, 6.044], [2.776, 3.269, 6.319], [6.166, 9.667, 10.394], [5.593, 3.934, 8.082], [2.401, 5.958, 5.761], [9.656, 5.201, 7.591], [9.346, 6.672, 6.98], [7.245, 3.036, 12.486], [8.824, 0.057, 6.044], [3.021, 5.237, 11.218], [0.333, 8.051, 11.606], [0.843, 8.444, 10.093], [1.202, 10.078, 6.136], [2.55, 5.073, 8.217], [4.798, 6.534, 8.361], [10.152, 6.58, 11.425], [4.11, 4.316, 10.398], [6.364, 1.635, 6.072], [6.804, 4.07, 10.379], [6.475, 1.238, 7.654], [8.14, 2.91, 11.114], [3.366, 1.736, 6.426], [7.773, 1.135, 8.638], [0.888, 9.844, 7.727], [5.807, 8.776, 15.299], [8.456, 7.984, 7.304], [6.737, 3.186, 5.827], [3.482, 5.498, 12.737], [7.372, 10.46, 9.664], [1.851, 8.677, 5.543], [4.979, 3.646, 19.911], [4.9, 1.946, 23.8], [9.558, 8.278, 16.581], [8.35, 8.387, 20.08], [4.983, 8.291, 20.028], [3.149, 0.798, 24.224], [10.685, 3.334, 15.115], [8.025, 6.454, 13.292], [3.147, 9.863, 22.696], [6.653, 9.862, 22.695], [4.538, 4.457, 18.078], [4.9, 3.199, 22.218], [4.96, 9.726, 18.72], [6.652, 8.489, 24.165], [10.15, 8.488, 24.176], [8.411, 8.451, 22.213], [6.689, 4.454, 20.607], [3.148, 6.05, 24.225], [8.271, 9.68, 18.55], [4.9, 0.474, 22.409], [10.148, 4.608, 22.701], [8.4, 5.727, 22.405], [6.651, 0.797, 24.223], [1.349, 5.188, 18.195], [8.345, 3.333, 20.043], [4.9, 7.196, 23.796], [4.385, 5.862, 14.607], [1.392, 8.45, 22.213], [8.402, 3.201, 22.216], [6.699, 0.729, 17.058], [8.3, 1.365, 19.987], [9.138, 5.145, 16.87], [1.399, 0.478, 22.407], [3.147, 4.61, 22.703], [4.899, 5.724, 22.41], [3.142, 5.987, 17.531], [6.719, 7.294, 19.617], [6.652, 3.238, 24.171], [3.271, 7.271, 19.27], [8.402, 0.477, 22.404], [4.735, 1.644, 19.721], [3.111, 4.706, 15.638], [1.399, 3.199, 22.22], [3.146, 8.49, 24.164], [6.65, 6.049, 24.223], [8.402, 1.944, 23.798], [6.65, 4.611, 22.7], [6.564, 0.704, 19.034], [4.901, 8.449, 22.213], [1.536, 9.665, 18.53], [1.698, 1.675, 19.391], [10.441, 6.548, 17.485], [9.554, 0.885, 16.73], [10.158, 7.361, 19.336], [9.926, 4.484, 20.628], [8.402, 7.196, 23.796], [9.859, 2.916, 18.575], [10.146, 3.236, 24.174], [9.458, 2.998, 16.572], [1.429, 8.403, 20.022], [1.396, 7.197, 23.797], [3.127, 9.572, 20.596], [10.147, 6.045, 24.225], [10.15, 9.858, 22.698], [10.15, 0.793, 24.226], [1.398, 5.725, 22.409], [3.194, 0.448, 18.978], [1.62, 7.133, 16.618], [4.347, 6.952, 16.256], [8.165, 9.871, 16.505], [3.15, 3.239, 24.176], [1.399, 1.944, 23.802], [4.518, 1.986, 14.951], [10.216, 0.656, 18.889], [10.216, 9.588, 20.569], [6.717, 2.865, 18.645], [2.211, 2.97, 14.665], [7.325, 8.421, 12.723], [3.393, 8.428, 13.202], [6.602, 8.341, 16.626], [5.972, 10.113, 11.927], [5.73, 1.45, 13.116], [7.189, 6.299, 17.43], [5.751, 3.003, 16.57], [3.254, 4.427, 20.564], [6.885, 6.139, 10.355], [1.286, 3.744, 19.854], [7.836, 4.402, 13.957], [2.287, 0.682, 14.994], [9.094, 7.23, 14.858], [1.564, 9.118, 15.652], [6.681, 9.669, 20.61], [7.748, 3.005, 15.673], [5.44, 7.764, 14.018], [4.524, 9.768, 15.408], [5.906, 4.728, 14.939]]}, "run_times": ["melt and quench of 2 cells with the learned potential PET-MAD, 64 runs (168 atoms): 2,908 to 5,626 s each on 4 vCPUs (AMD EPYC, Intel Xeon).", "r²SCAN relaxation, 120 runs (168 atoms): 112 to 866 s each on 16 vCPUs (AMD EPYC, Intel Xeon).", "HSE06 single point, 4 runs (168 atoms): 666 to 1,757 s each on 16 vCPUs (AMD EPYC, Intel Xeon)."]}